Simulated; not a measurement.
{"formula": "Ta2Al", "space_group": "P4_2/mnm", "property": "relaxed structure and ground state", "method": {"name": "PBE0", "program": "dft", "in_general": "The crystal is relaxed with density functional theory in a plane-wave PAW code, using PBE0, a hybrid functional with a quarter of exact exchange, with spin. DFT starts from a learned potential's guess (PET-MAD or PET-OMat) where that lies near the starting structure, and from the starting structure too where the guess goes far. A few collinear magnetic orders are tried wherever a moment survives, and the relaxation keeps the starting symmetry unless such an order lowers it. All this is at 0 K, for perfectly ordered crystals, without zero-point energy, spin–orbit coupling, a Hubbard U or long-range dispersion forces. Here r²SCAN relaxes each crystal first and searches its magnetic orders. PBE0 then relaxes it again on a coarser k-mesh, and its energy is corrected to the usual mesh by the change that r²SCAN shows between the two. In HSE06, where we tested it, that leaves an error of about 2 meV per atom in an insulator, and up to 20 in a metal. Where both functionals give a crystal no moments and a gap of over 0.15 eV, and r²SCAN shows that the coarser mesh displaces its structure, that is corrected in the same way."}, "notes": ["PBE0 began from r²SCAN's result, and ran on a coarser k-mesh. Its energy is corrected to the usual mesh by the change that r²SCAN shows between the two, which in a metal leaves it uncertain by 5 to 20 meV per atom."], "structure": {"cell": {"a": 9.916, "c": 5.191}, "sites": [["Ta", "4f", 0.3986, 0.3986, 0], ["Ta", "8i", 0.1291, 0.465, 0], ["Ta", "8j", 0.1817, 0.1817, 0.2521], ["Al", "2a", 0, 0, 0], ["Al", "8i", 0.0659, 0.7367, 0]], "relaxed_in": "PBE0", "starting_structure": "a calculated one from the Materials Project", "before_relaxation": {"space_group": "P4_2/mnm", "cell": {"a": 9.905, "c": 5.195}, "sites": [["Ta", "4f", 0.398, 0.398, 0], ["Ta", "8i", 0.1292, 0.4642, 0], ["Ta", "8j", 0.1814, 0.1814, 0.2518], ["Al", "2a", 0, 0, 0], ["Al", "8i", 0.0664, 0.7376, 0]]}}, "values": {"volume_Å3_per_atom": 17.01, "density_g_per_cm3": 12.65, "formation_energy_eV_per_atom": -0.356, "band_gap_eV": 0.0, "magnetic_order": "none"}, "notes_on_the_results": {"notes": ["Relaxed Ta₂Al: space group P4_2/mnm, 30 atoms in the primitive cell, 17.01 Å³ per atom, 12.65 g/cm³", "Neighbours: Ta1 has 9 Ta (3 at 2.75 to 2.84 and 6 at 3.19 to 3.31 Å) and 6 Al (2 at 2.96 and 4 at 3.07 Å). Ta2 has 10 Ta (2 at 2.65 to 2.75 and 8 at 3.13 to 3.20 Å) and 4 Al (1 at 2.77, 1 at 2.78 and 2 at 2.82 Å). Ta3 has 9 Ta (2 at 2.57 to 2.62 and 7 at 3.13 to 3.31 Å) and 5 Al (1 at 2.86, 2 at 2.87 and 2 at 2.90 Å). Al1 has 4 Al at 2.69 Å and 8 Ta (4 at 2.86 and 4 at 2.96 Å) [icosahedron]. Al2 has 2 Al at 2.69 and 2.77 Å and 10 Ta at 2.77 to 3.07 Å [icosahedron].", "Formation energy: −0.356 eV per atom, from bcc Ta (space group Im-3m) and fcc Al (space group Fm-3m).", "Magnetism: no moments. No lower state with moments came from a search in r²SCAN, or from a start with high spins in PBE0.", "r²SCAN had relaxed the crystal to 16.96 Å³ per atom.", "Band gap (PBE0): none, so it is a metal."]}, "run_times": {"this_calculation": ["The learned potential PET-MAD, first guess at the structure, which DFT may not use (30 atoms): 12 s on 4 vCPUs (Intel Xeon).", "r²SCAN single point, 3 runs (30 atoms): from 23 s (45 k-points) to 32 s (72 k-points, light settings) on 4 vCPUs, summing to 80 s.", "r²SCAN single point, 11 runs: from 9 s (30 atoms, 72 k-points, spin-polarised, light settings) to 3.3 min (60 atoms, 36 k-points, spin-polarised, light settings) on 16 vCPUs, summing to 5.9 min.", "r²SCAN relaxation (30 atoms, 72 k-points, 5 steps): 11 s on 16 vCPUs (AMD EPYC).", "PBE0 single point, 3 runs (30 atoms, 45 k-points): from 4.2 min to 15 min (spin-polarised) on 32 vCPUs, summing to 29 min.", "PBE0 relaxation (30 atoms, 45 k-points, 6 steps): 12 min on 32 vCPUs (AMD EPYC).", "Together these used 23 vCPU-hours."]}}